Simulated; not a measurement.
{"formula": "Na2SrAg2Sb2", "space_group": "R-3m", "property": "orbital make-up of the electronic states", "method": {"name": "r²SCAN+rVV10, with Löwdin's projections of the states", "program": "our DFT code", "known_error": "In our tests on 61 crystals, our DFT code and VASP agreed within 0.05 eV on a centre and 1 point on a share nine times in ten, but another choice of orbitals often changes a share by 10 to 60% of itself, and typically moves a centre by 0.1 eV, or by 0.3 for an early metal's d and 0.7 for a metal's p."}, "notes": ["Our DFT code projects the states on free atoms' orbitals, made orthogonal by Löwdin's method, and our own script averages over energy, so counts and shares are approximate.", "A shell's centre is the mean energy of the middle 80% of its filled states, over all its element's atoms, and its marks are the means around their 10% and 90% points. Its count includes its share of the bonds, so a formally empty shell has one too.", "Energies are from the valence-band top, and states are counted down to −12 eV, or −17 for Sb 5s and Sb 5p. A shell may have gaps between its marks, so its centre is a mean and needn't be a level. Weight in a distant band can pull a mark far out, and the centre too.", "The shares of the highest filled and the lowest empty state are means over any states that are degenerate with them. Those within 0.3 eV can differ, since a flatter band nearby can outweigh that state.", "The empty d shell of Sr is projected on for the shares, and not for the counts.", "The d shell of Sr is wide enough to take in part of the neighbours' states, so its weight in the filled states can be too high.", "These states are calculated without spin–orbit coupling, which would split Sb 5p, and could mix or swap the make-up of the band edges.", "The remaining notes are on the crystal's structure and ground state.", "With spin–orbit coupling a gap in r²SCAN+rVV10 is usually too narrow, so it needn't be nearer the real one than the gap without."], "caution": "Some of these results are doubtful; see the notes after them.", "structure": {"cell": {"a": 4.822, "c": 27.226}, "sites": [["Na", "6c", 0, 0, 0.136], ["Sr", "3a", 0, 0, 0], ["Ag", "6c", 0, 0, 0.4124], ["Sb", "6c", 0, 0, 0.2556]], "relaxed_in": "r²SCAN+rVV10", "starting_structure": "a calculated one from the Alexandria database"}, "values": {"filled_shells": {"Ag 4d": {"electrons_per_atom": 9.9, "centre_eV": -5.18, "lower_mark_eV": -5.6, "upper_mark_eV": -4.3}, "Sb 5s": {"electrons_per_atom": 1.7, "centre_eV": -9.68, "lower_mark_eV": -10.1, "upper_mark_eV": -6.3}, "Sb 5p": {"electrons_per_atom": 4.6, "centre_eV": -2.52, "lower_mark_eV": -5.2, "upper_mark_eV": -1.2}}, "shares_within_0.3_eV_of_the_valence_band_top_percent": {"Sb 5p": 77, "Ag 4d": 13, "Sr 4d": 4, "the rest": 6}, "shares_within_0.3_eV_of_the_conduction_band_bottom_percent": {"Sr 4d": 44, "Sb 5p": 4, "Ag 4d": 1, "the rest": 51}, "shares_of_the_highest_filled_state_percent": {"Sb 5p": 82, "Ag 4d": 13, "the rest": 5}, "shares_of_the_lowest_empty_state_percent": {"Sr 4d": 49, "Ag 4d": 1, "Sb 5p": 1, "the rest": 50}}, "ground_state": {"method": "r²SCAN+rVV10", "program": "our DFT code", "energy_above_hull_meV_per_atom": 13, "magnetic_order": "none"}, "notes_on_the_results": {"notes": ["The rest of the states lies in shells that aren't named, such as most elements' outer s, or in no orbital, as between the atoms. At the conduction-band bottom it is so large that the named shells are a poor description. Most metals' empty p shells aren't projected on, so their neighbours' counts and shares take in part of that weight.", "The remaining notes are on the crystal's structure and ground state.", "In r²SCAN+rVV10, a gap as narrow as this crystal's is often half the real one, or less."]}, "run_times": {"this_property": ["Our DFT code, r²SCAN+rVV10 single point with density of states, 2 runs (7 atoms, 7×7×7 k-mesh, 14×14×14 k-mesh for the density of states): 30 to 36 s each on 16 vCPUs (Intel Xeon).", "Of these, the runs added for the analysis of the shells (methods run: r²SCAN+rVV10) used 8.0 vCPU-minutes.", "Of these, the runs added for the analysis of the band edges (methods run: r²SCAN+rVV10) used 9.6 vCPU-minutes.", "A calculation may also rest on runs that weren't added for it."]}}